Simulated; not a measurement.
{"formula": "InSe3", "space_group": "P1", "property": "point defect", "of": {"defect": "Sb on Se's site", "site": ["Se", "1a", 0.9793, 0.7258, 0.347]}, "method": {"name": "HSE06 supercell at one k-point, with the atoms held where r²SCAN+rVV10 left them after a search in PBEsol, and corrected for its size", "program": "VASP 6.6.1, with our DFT code for the band gap and the permittivities, and pydefect 0.10.1 for the correction"}, "notes": ["Only the nearest neighbours are listed, so longer bonds may be left out."], "caution": "The crystal's structure or ground state is in some doubt; see the notes after the results.", "values": {"host_band_gap_eV": 1.4, "stable_charges": [1, -1], "transition_levels": [{"charges": "+1/-1", "above_valence_band_eV": 0.67, "below_conduction_band_eV": 0.74}]}, "structure": {"cell": {"a": 4.102, "b": 7.622, "c": 8.078, "alpha": 67.22, "beta": 84, "gamma": 81}, "sites": [["In", "1a", 0, 0, 0], ["In", "1a", 0.4339, 0.4613, 0.7293], ["Se", "1a", 0.2597, 0.8247, 0.5396], ["Se", "1a", 0.4144, 0.5359, 0.2465], ["Se", "1a", 0.4706, 0.2672, 0.5252], ["Se", "1a", 0.5559, 0.9015, 0.8641], ["Se", "1a", 0.9059, 0.3609, 0.9621], ["Se", "1a", 0.9793, 0.7258, 0.347]], "relaxed_in": "r²SCAN+rVV10", "starting_structure": "a calculated one from the Alexandria database"}, "ground_state": {"method": "r²SCAN+rVV10", "program": "our DFT code", "energy_above_hull_meV_per_atom": 85, "magnetic_order": "none"}, "notes_on_the_results": {"notes": ["Charges from +3 to −1 were calculated, in a supercell of 48 atoms whose images lie 10.9 Å apart. There, at one mean-value k-point, away from Γ, VASP relaxed 20 defect structures with PBEsol, and then, with r²SCAN+rVV10, the best at each charge that the defect held. A relaxation stops, often at its first step in the second functional, once it is predicted to gain under 4 meV more in the first or 8 meV in the second, and that gain is counted. One that runs out of steps may have up to 50 meV left. The size correction (after Kumagai and Oba) uses a static permittivity of 8.7 to 19.7 by axis. Of three sites it is on the one that is lowest at a charge of −1, by 0.94 and 1.01 eV in PBEsol. Its other charges were started only there, and on another site its levels may differ. Of the six sites that Se has, only three were calculated.", "VASP then ran HSE06 on four of the defect's structures and on the perfect cell, with the atoms held. Those are the states that were stable in r²SCAN or might become so, and the hybrid hasn't tested any other charge. The valence-band top is the perfect cell's highest level, moved by r²SCAN's step from its k-point to the true top, and the gap of 1.4 eV is HSE06's by our DFT code.", "As the Fermi level rises through the gap, the defect's charge goes from +1 to −1. (+1/−1) lies 0.67 eV above the valence-band top and 0.74 eV below the conduction-band bottom. It takes more than one electron at once (negative U), and there the charge 0 lies 0.26 eV higher.", "Counting from the valence-band top, the study from r²SCAN+rVV10's energies, in the same gap, has (+1/−1) at 0.64 eV.", "At a charge of −1, it has 2 Se at 2.62 Å and 1 In at 2.81 Å, where Se had 2 Se at 2.40 to 2.42 Å and 1 In at 2.77 Å. At a charge of +1, it has 3 Se at 2.57 to 2.74 Å, where Se had 2 Se at 2.40 to 2.42 Å and 1 In at 2.77 Å (of which 1 In is now 4.13 Å away), and lies 0.7 Å off the site, and one In atom has moved 2.0 Å away from the defect's site.", "The remaining notes are on the crystal's structure and ground state.", "Another structure of this formula, one from Alexandria in space group P1 too but with its atoms arranged differently, lies 22 meV per atom below the crystal.", "At its size, the gap in r²SCAN+rVV10 is typically 20 to 40% too narrow, by our tests, and can be under half the real one."], "on_the_method": {"known_error": "Only two deep acceptors' levels were checked, which were 0.06 and 0.13 eV deeper than measured."}}, "run_times": {"this_property": ["Our DFT code, r²SCAN single point (8 atoms, 48 k-points): 16 s on 4 vCPUs (AMD EPYC).", "Our DFT code, r²SCAN single point (8 atoms, 180 k-points): 14 s on 16 vCPUs (AMD EPYC).", "Our DFT code, r²SCAN single point with band energies (8 atoms, 96 k-points, bands at 298 k-points): 22 s on 16 vCPUs (AMD EPYC).", "Our DFT code, r²SCAN single point with band energies (8 atoms, 96 k-points, bands at 22 k-points): 32 s on 4 vCPUs (AMD EPYC).", "Our DFT code, HSE06 single point with band energies (8 atoms, 72 k-points, bands at 5 k-points): 6.3 min on 16 vCPUs (Intel Xeon).", "Our DFT code, r²SCAN single point with band energies (8 atoms, 96 k-points, bands at 4 k-points): 28 s on 4 vCPUs (Intel Xeon).", "Our DFT code, r²SCAN DFPT Γ-point phonons, permittivity and Born charges with their ground state (8 atoms, 96 k-points, further k-points of its own for the field's response): 4.1 min on 16 vCPUs (Intel Xeon).", "pydefect, finite-size charge corrections, 37 runs: 2 to 4 s each on 4 vCPUs, summing to 87 s.", "Its runs, timed or not, include those on the perfect crystal, and the semilocal search for the defect's structures."]}}